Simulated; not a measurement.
{"step": "Ir(cyclo[C(CHCH3)CHCHCHCH])(cod)* → Ir(cod)* + cyclo[C(CHCH3)CHCHCHCH]*", "abbreviations": {"cod": "1,5-cyclooctadiene, C8H12"}, "face": "IrSi(011)", "about": "Part of a network of reactions for the thermal atomic layer deposition of IrSi on itself. The slab was cut from the crystal at rev-vdW-DF2's lattice (a = 5.556, b = 3.295, c = 6.265 Å), and is 7.4 Å thick, with its lowest 50% of atoms held and Si outermost. In rev-vdW-DF2 it had the lowest surface energy, by only 1 to 3%, of 38 endings of 9 low-index faces that aren't polar, each in its smallest cell, at chemical potentials midway between those of the film's equilibria with its two neighbouring solids. In rev-vdW-DF2's tests of this slab with Cl, CO and an adatom, a finer k-mesh than the energies' moved an energy of adsorption by up to 0.03 eV (1.6%), and more held layers by 0.07 eV (4.1%), where the percentages are of those energies' mean size.", "method": "Plane-wave PAW DFT in our DFT code. rev-vdW-DF2 made the structures and vibrations, from starts that learned potentials proposed, and r²SCAN+rVV10, optB88-vdW and RPBE are single points on those structures. optB88-vdW is close kin to rev-vdW-DF2, so their agreement shows little, and RPBE has no dispersion, so it binds large fragments too weakly. A star marks what is adsorbed. Each fragment is alone in its cell on a clean face, where a film that grows is crowded and rough. Energies are electronic, with no zero-point energy unless they say so. The slab is Ir48Si48, with its lowest 48 atoms held, in a cell of 1.57 nm² by 25 Å, with a dipole correction. Its k-mesh is 2×2 shifted for structures and 2×2 shifted for energies, which are extrapolated from a Gaussian smearing of 0.2 eV. Each energy had a search for lower electronic states. rev-vdW-DF2's also tested for a magnet, and the other methods have spin only where it found one. Wavenumbers are with the slab held still, so by the reduced mass the stretch of a bond to one of its atoms is too low, by up to about half where that atom is much the lighter. Reactants and products are each at their lowest found, and apart, from runs that aren't among those timed here. Atoms count as bonded within 1.22 times the sum of their covalent radii plus 0.1 Å, and hollows of different stacking aren't told apart.", "search": "The learned potential PET-MAD began 32 scans, and refined the lowest, which it also tried at 24 other places. Another learned potential climbed from 32 copies of the lowest tops. DFT tried 2 of the lowest paths, and a lower one may exist. Moves between sites and conformers are taken to be faster than the step. One calculator jumped between all these structures, which is the likely cause of any warning on its trajectory's energy.", "known_errors": ["Against 15 barriers of small molecules on Ru, Rh, Ir and NiAl, derived from measurements (three are those of functionals that match molecular beams, one of them RPBE), the mean absolute error was 0.41 eV (46% of the mean size) in rev-vdW-DF2, 0.50 (55%) in r²SCAN+rVV10, 0.35 (39%) in optB88-vdW and 0.16 (18%) in RPBE. On average rev-vdW-DF2 put the 7 from the gas 0.56 eV (77%) too low, the 5 splittings on the surface 0.29 eV (31%) too low and the 3 recombinations 0.28 eV (22%) too high. In rev-vdW-DF2, 29 differences between them of over 0.2 eV (0.87 on average) were 58% off, and 86% had the right sign. So rev-vdW-DF2 missed our pass mark (0.2 eV and 25%, with differences under 50% off and 85% right in sign). RPBE met it. Trends between faces are barely tested. No measured case had a halogen, a precursor or a large ligand, or was on Mo or a silicide.", "In all 26 whole reactions that were checked against tabulated enthalpies (of metal halides, carbonyls and RuO₄), all four methods put the way from the gaseous precursor to the film too far uphill, by a mean 1.6 to 1.9 eV a molecule (47% to 57% of the mean size). Their spread doesn't show this error, and how it's shared among the steps is unknown.", "A random 162 steps were searched again on PET-MAD alone, about three times as hard and from another seed. In rev-vdW-DF2 its top was over 0.1 eV lower (about 14% of a typical barrier) in 24, and that much higher in 11. Only 10 of the lower ones were converged saddles that lead to the products, and those were at most 0.5 eV lower.", "As a test of the program alone, VASP made r²SCAN+rVV10 single points on the same structures for 1099 steps of smaller fragments without spin. Its barriers differed from our DFT code's by a mean 0.004 eV (0.6% of their mean size), and by at most 0.03."], "outcome": "In DFT a rough band between a minimum of the reactants and one of the products showed no saddle above both, so the top is the highest minimum on it.", "top_above_the_reactants_eV": {"rev-vdW-DF2": 0.3, "r²SCAN+rVV10": 0.35, "optB88-vdW": 0.24, "RPBE": 0.14, "range": "0.21 eV, 82% of their mean size (0.11 eV without RPBE)"}, "reaction_energy_eV": {"rev-vdW-DF2": -1.12, "r²SCAN+rVV10": -1.15, "optB88-vdW": -1.12, "RPBE": -1.3, "range": "0.18 eV, 15% of their mean size (0.03 eV without RPBE)", "signs": "agree"}, "rates": {"about": "By transition-state theory, at kT/h over the highest in free energy of the top and the two sides, with no tunnelling, diffusion or count of equivalent paths. Where two fragments meet, a constant is per site, and is to be multiplied by both coverages. The adsorbate's atoms vibrate harmonically on a rigid slab, with imaginary modes and those under 50 cm⁻¹ raised to that, which understates the entropy of what is loosely bound.", "°C": [200, 300, 400], "forward": {"rev-vdW-DF2_zero_point_change_to_the_top_eV": -0.02, "rev-vdW-DF2_prefactor_over_the_top_at_300_°C_per_s": "3.4e+13", "log10_rate_constant_per_s": {"rev-vdW-DF2": [10.4, 11.0, 11.5], "r²SCAN+rVV10": [9.8, 10.6, 11.1], "optB88-vdW": [11.0, 11.5, 11.9], "RPBE": [12.1, 12.4, 12.7], "range": [2.3, 1.8, 1.6], "range_without_RPBE": [1.2, 0.9, 0.8]}}, "backward": {"rev-vdW-DF2_zero_point_change_to_the_top_eV": -0.05, "rev-vdW-DF2_prefactor_over_the_top_at_300_°C_per_s": "3.7e+13", "log10_rate_constant_per_s": {"rev-vdW-DF2": [-1.2, 1.5, 3.4], "r²SCAN+rVV10": [-2.1, 0.8, 2.8], "optB88-vdW": [-0.5, 2.0, 3.8], "RPBE": [-1.4, 1.3, 3.2], "range": [1.6, 1.2, 1.0], "range_without_RPBE": [1.6, 1.2, 1.0]}}}, "in_rev-vdW-DF2": {"apart": {"Ir(cyclo[C(CHCH3)CHCHCHCH])(cod)*": "Ir to 2 Ir and 2 Si; C to 1 Si; C to 1 Ir", "Ir(cod)*": "Ir to 4 Ir and 2 Si", "cyclo[C(CHCH3)CHCHCHCH]*": "C to 1 Si (×2); C to 1 Ir"}, "along_the_path": {"before": {"eV_against_the_top_on_the_structures_mesh": 0.0, "parting_Ir1–C11_Å": 2.25, "bonded": "Ir to 2 Ir and 2 Si; C to 1 Si"}, "top": {"eV_against_the_top_on_the_structures_mesh": 0.0, "parting_Ir1–C11_Å": 2.25, "bonded": "Ir to 2 Ir and 2 Si; C to 1 Si"}, "after": {"eV_against_the_top_on_the_structures_mesh": -0.69, "parting_Ir1–C11_Å": 3.53, "bonded": "Ir to 2 Ir and 2 Si; C to 1 Si (×2)"}}, "at_the_top": {"bonds_to_the_slab_Å": {"Ir1–Si(s)": [2.38, 2.41], "Ir1–Ir(s)": [2.85, 2.9], "C6–Si(s)": [1.93]}, "own_bonds_Å": {"C2–C6": 1.53, "C6–C8": 1.5, "C8–C9": 1.38, "Ir1–C11": 2.25, "C9–C11": 1.48, "C11–C13": 1.48, "C8–C15": 1.47, "C13–C15": 1.38, "Ir1–C17": 2.34, "Ir1–C19": 2.25, "C17–C19": 1.41, "C19–C21": 1.53, "C21–C24": 1.54, "Ir1–C27": 2.26, "C24–C27": 1.51, "Ir1–C29": 2.23, "C27–C29": 1.42, "C29–C31": 1.52, "C17–C34": 1.5, "C31–C34": 1.53}, "bader_charge_e": -0.99, "bader_charges_e": {"Ir1": -0.18, "C2": 0.03, "C6": -0.56, "C8": -0.05, "C9": -0.06, "C11": -0.12, "C13": -0.03, "C15": -0.13, "C17": -0.1, "C19": -0.08, "C21": 0.05, "C24": 0.05, "C27": -0.09, "C29": -0.09, "C31": 0.05, "C34": 0.04}, "work_function_eV": {"clean": 4.95, "with_it": 4.01}, "d_band_centre_of_the_bonded_atoms_when_clean_eV": -2.11, "largest_move_of_a_slab_atom_Å": 0.23, "wavenumbers_cm-1": "46 51 70 73 92 98 113 120 132 154 166 189 199 223 227 236 252 259 268 280 288 365 405 411 444 491 530 548 574 627 640 675 676 679 766 780 793 797 811 821 840 847 859 863 872 882 933 953 973 978 988 998 1003 1008 1011 1043 1050 1060 1087 1095 1148 1154 1165 1170 1172 1198 1217 1223 1233 1282 1286 1287 1312 1326 1341 1349 1350 1359 1405 1413 1430 1431 1436 1440 1452 1457 1465 1486 2885 2906 2919 2920 2934 2941 2951 2954 2963 2964 2971 2985 2989 2995 3005 3024 3063 3064 3100 3119", "structure_Å": "Ir1 0.00 0.00 1.64; C2 3.25 -5.29 2.91; H3 2.21 -5.45 2.57; H4 3.77 -6.26 2.84; H5 3.21 -5.00 3.97; C6 3.96 -4.24 2.07; H7 5.02 -4.16 2.37; C8 3.32 -2.87 2.13; C9 1.97 -2.58 2.11; H10 1.17 -3.32 1.99; C11 1.74 -1.17 2.48; H12 1.32 -1.16 3.50; C13 3.10 -0.60 2.58; H14 3.34 0.43 2.83; C15 4.03 -1.60 2.40; H16 5.09 -1.53 2.64; C17 -0.23 2.11 2.61; H18 0.35 2.91 2.12; C19 0.49 1.25 3.45; H20 1.57 1.39 3.45; C21 -0.08 0.70 4.76; H22 -0.81 1.42 5.15; H23 0.73 0.67 5.50; C24 -0.72 -0.70 4.64; H25 0.01 -1.47 4.93; H26 -1.55 -0.80 5.37; C27 -1.23 -1.00 3.26; H28 -1.33 -2.06 3.02; C29 -2.05 -0.10 2.52; H30 -2.70 -0.56 1.76; C31 -2.57 1.21 3.08; H32 -2.69 1.12 4.17; H33 -3.58 1.38 2.67; C34 -1.70 2.42 2.73; H35 -1.84 3.24 3.47; H36 -2.04 2.84 1.76; Ir(s) 1.17 -0.44 -0.97; Ir(s) -1.46 0.51 -0.75; Si(s) 0.59 1.70 0.04; Si(s) -0.69 -1.68 0.11; Si(s) 3.98 -4.63 0.18"}}, "run_times": ["a search for a fragment's poses with the learned potential PET-MAD (132 atoms): 2,065 s on 16 vCPUs (Intel Xeon).", "a search for a step's saddles with the learned potential PET-MAD (132 atoms): 1,112 s on 16 vCPUs (AMD EPYC).", "rev-vdW-DF2 search for a saddle and its ends in our DFT code, with the learned potential PET-MAD choosing the steps, 2 runs (132 atoms): 515 to 3,344 s each on 16 vCPUs (AMD EPYC, Intel Xeon).", "rev-vdW-DF2 relaxation of a slab in our DFT code (96 atoms): 55 s on 16 vCPUs (AMD EPYC).", "rev-vdW-DF2 single point on a slab in our DFT code, with a search for lower electronic states, 3 runs (96 to 132 atoms): 29 to 327 s each on 16 vCPUs (AMD EPYC).", "r²SCAN+rVV10 single point on a slab in our DFT code, with a search for lower electronic states, 2 runs (96 to 132 atoms): 116 to 295 s each on 16 vCPUs (AMD EPYC, Intel Xeon).", "optB88-vdW single point on a slab in our DFT code, with a search for lower electronic states, 2 runs (96 to 132 atoms): 31 to 58 s each on 16 vCPUs (AMD EPYC).", "RPBE single point on a slab in our DFT code, with a search for lower electronic states, 2 runs (96 to 132 atoms): 21 to 43 s each on 16 vCPUs (AMD EPYC).", "searches for saddles and their ends with a learned potential, and not DFT (132 atoms): 29 s on one shared H100.", "rev-vdW-DF2 force constants of an adsorbate by finite differences in our DFT code, 6 runs (132 atoms): 782 to 1,516 s each on 16 vCPUs (AMD EPYC, Intel Xeon)."]}